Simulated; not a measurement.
{"formula": "Li2AuPS4", "space_group": "I-4", "property": "effective masses", "method": {"name": "r²SCAN without spin–orbit coupling or phonons, as the bare bands' conductivity masses, averaged over each edge's carriers at 300 K", "program": "The DFT code and BoltzTraP2 26.3.1", "known_error": "In our tests against HSE06 with spin–orbit coupling, r²SCAN's mean masses were 8% off for the electrons of 12 semiconductors and 13% off for the holes of nine, which were mostly too light."}, "notes": ["A carrier's mass is the harmonic mean over directions.", "The distance to the next band is the least at one k-point, among the states within 0.1 eV of the edge.", "Spin–orbit coupling on its heavy atoms can change the masses markedly.", "Values are capped at 50 mₑ. A heavier mass is only rough, and the interpolation's noise can make it far too light.", "Coordinates of k are in the reciprocal axes of the conventional cell.", "The remaining notes are on the crystal's structure and ground state.", "The gap in r²SCAN is typically 20 to 30% too narrow, by our tests."], "values": {"electron_mass_mₑ": 1.4, "electron_masses_by_direction_mₑ": {"in the ab plane": 0.97, "along c": "over 50"}, "electron_density_of_states_mass_mₑ": 3.5, "effective_density_of_conduction_states_at_300_K_per_cm3": 1.6e+20, "conduction_bottom_at": "zone-boundary point k = (0.5, 0.5, 0)", "distance_to_the_next_conduction_band_eV": 0.74, "hole_mass_mₑ": 1.3, "hole_masses_by_direction_mₑ": {"in the ab plane": 1.0, "along c": 2.4}, "hole_density_of_states_mass_mₑ": 1.9, "effective_density_of_valence_states_at_300_K_per_cm3": 6.7e+19, "valence_top_at": "zone-boundary point k = (0.5, 0.5, 0)", "distance_to_the_next_valence_band_eV": 0.11}, "structure": {"cell": {"a": 5.537, "c": 10.464}, "sites": [["Li", "2a", 0, 0, 0], ["Li", "2c", 0, 0.5, 0.25], ["Au", "2b", 0, 0, 0.5], ["P", "2d", 0, 0.5, 0.75], ["S", "8g", 0.2094, 0.2774, 0.862]], "relaxed_in": "r²SCAN", "starting_structure": "a calculated one from the Alexandria database"}, "ground_state": {"method": "r²SCAN", "program": "dft", "energy_above_hull_meV_per_atom": 85, "magnetic_order": "none"}, "notes_on_the_results": {"notes": ["Electrons, whose edge lies at the zone-boundary point k = (0.5, 0.5, 0): 0.97 mₑ in the ab plane and 57 along c, with a harmonic mean of 1.44. Their density-of-states mass, with all bands and valleys, is 3.47 mₑ. At the edge's own wavevector, the next band lies 0.80 eV higher. Among the states within 0.1 eV of the edge, that vertical distance falls to about 0.74 eV."]}, "run_times": {"this_property": ["r²SCAN single point with band energies (8 atoms, 4×4×4 k-mesh, bands at 67 k-points): 12 s on 4 vCPUs (Intel Xeon).", "r²SCAN single point with band energies, 4 runs (8 atoms, 4×4×4 k-mesh): from 11 s (bands at 279 k-points) to 16 s (bands at 256 k-points) on 16 vCPUs (Intel Xeon), summing to 53 s.", "BoltzTraP2, band interpolation and Boltzmann transport (8 atoms, 3 bands, 578 irreducible k-points): 9 s on 4 vCPUs (AMD EPYC).", "Together these used 16 vCPU-minutes."]}}